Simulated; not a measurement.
{"formula": "BiFeO3", "space_group": "R-3", "property": "relaxed structure and formation energy", "method": {"name": "r²SCAN+U (U = 2.5 eV on Fe)", "program": "dft", "known_error": "On oxides and halides with a U in our tests, it missed measured formation enthalpies by 0.03 eV per atom and volumes by 1% on average. Its competing phases and elements may have used any of our builds. Put on one zero, their energies agreed within 0.13 meV per atom in nine of ten, but about one magnetic run in fifty ended in another state."}, "notes": ["The values with spin–orbit coupling rest on a further run, with no atom moved and the spins started along c. All the others leave it out. In our tests on four compounds of Pb, formation energies lay 0.12 eV per atom below measured enthalpies on average without the coupling, and 0.03 below with it.", "The hull is built from a list of measured and predicted phases of these elements, in the same method. Most of those were relaxed by a learned potential and then loosely by DFT, which in a few left the potential's cell as it was.", "The energies of the metals with a U, and of O₂, F₂ and Cl₂, each have a shift that is fitted to measured formation enthalpies.", "The formation energy is relative to rhombohedral Bi, Fe's fitted energy and O₂'s fitted energy.", "Its gap is called direct or indirect in the zone of the magnetic cell, which is twice as large as the crystal's primitive cell and folds its bands.", "In our tests on oxides, the gap in r²SCAN with a U missed measured ones by 0.5 eV on average, and was about as often too wide as too narrow.", "r²SCAN+U can choose the wrong magnetic order, or give one to a crystal that really has none."], "caution": "Some of these results are doubtful; see the notes after them.", "values": {"formation_energy_eV_per_atom": -1.465, "energy_above_hull_meV_per_atom": 72, "band_gap_eV": 2.31, "gap_is_direct": false, "least_direct_gap_eV": 2.43, "density_g_per_cm3": 6.66, "volume_Å3_per_atom": 15.6, "magnetic_order": "antiferromagnetic", "kind_of_order_is_decided_in_this_method": true, "net_moment_μB_per_formula_unit": 0.0, "formation_energy_with_spin_orbit_eV_per_atom": -1.392, "band_gap_with_spin_orbit_eV": 2.22, "dimensions_of_bonding": 2, "is_polar": false, "nearest_neighbours_Å": {"Fe–O": 2.01, "Bi–O": 2.09}, "neighbours": {"Bi": "3 O at 2.09 Å [BiO₃ trigonal pyramid]", "Fe": "6 O (3 at 2.01 and 3 at 2.02 Å) [FeO₆ octahedron, angles 84 to 93°]", "O": "2 Fe at 2.01 and 2.02 Å and 1 Bi at 2.09 Å"}, "shortest_distances_of_other_pairs_Å": {"Fe–Fe": 3.01, "Bi–Fe": 3.66, "Bi–Bi": 3.89}, "lowest_mixture_of_other_formulas": [{"formula": "Bi2O3", "space_group": "P2_1/c", "share_of_atoms": 0.5, "formation_energy_eV_per_atom": -1.373, "structure_is_from": "the Materials Project"}, {"formula": "Fe2O3", "space_group": "R-3c", "share_of_atoms": 0.5, "formation_energy_eV_per_atom": -1.703, "structure_is_from": "the Materials Project"}], "energy_above_that_mixture_meV_per_atom": 72}, "measured": ["Measured on BiFeO3 (R3c): density 8.4 g/cm³.", "Measured on BiFeO3 (phase not stated): density 8.38 g/cm³ (ceramic, X-ray density, nominal composition, minor impurity phases present, X-ray diffraction).", "Measured on BiFeO3 (rhombohedral R3c): density 8.33 g/cm³ (powder, X-ray density, XRD Rietveld).", "Measured on BiFeO3 (perovskite): saturation moment per atom 0.01 μB (in a saturating field, 5 K, weak ferromagnetism of canted antiferromagnet, epitaxial film, SQUID magnetometry).", "Measured on FeBiO3 (R3c): volume 12.46 Å³/atom (298 K, diffraction).", "Measured on FeBiO3 (R3c): volume 12.47 Å³/atom (295 K, diffraction).", "Measured on FeBiO3 (R3c): volume 12.36 Å³/atom (296 K, diffraction)."], "structure": {"cell": {"a": 5.206, "c": 19.946}, "sites": [["Bi", "6c", 0, 0, 0.1047], ["Fe", "6c", 0, 0, 0.3337], ["O", "18f", 0.0007, 0.3541, 0.9444]], "relaxed_in": "r²SCAN+U (U = 2.5 eV on Fe)", "before_relaxation": {"source": "a calculated one from the Open Quantum Materials Database", "space_group": "R-3", "cell": {"a": 5.424, "c": 15.627}, "sites": [["Bi", "6c", 0, 0, 0.1295], ["Fe", "6c", 0, 0, 0.3429], ["O", "18f", 0.0128, 0.3815, 0.9284]]}}, "notes_on_the_results": {"notes": ["DFT reaches this structure both by itself and after a learned potential has taken the relaxation's first steps. No distortion of lower symmetry was looked for, except any that an order of spins or orbitals brings, so the crystal may be unstable against one.", "The crystal's relaxation moved far from the starting structure.", "Through its 3 O, Bi shares corners with 6 Fe. Through its 6 O, Fe shares edges with 3 Fe, and corners with 6 Bi.", "The strongest bonds, judged by their lengths, form layers, and the shortest contact between those is Bi–O at 3.84 Å.", "Another structure of this formula, a measured one (COD 2102909) in space group R3c, lies 69 meV per atom below the crystal. That structure has a formation energy of −1.534 eV per atom and 12.5 Å³ per atom, and is listed with 10 atoms in its primitive cell. On its own mesh of k-points, that structure's gap is 2.6 eV in r²SCAN+U (a full calculation may find another magnetic order, and a gap that differs by about 1 eV).", "Occupations of the d shells' natural orbitals, out of 1 for each spin, with U = 2.5 eV on Fe: Fe, majority 1.00 × 3, 0.99 × 2 and minority 0.26 × 2, 0.09, 0.08 × 2."]}, "run_times": {"relaxation_and_ground_state": ["The learned potential PET-OMat, first guess at the structure, which DFT may not use (10 atoms): 12 s on 4 vCPUs (AMD EPYC).", "r²SCAN+U single point, 14 runs: from 6 s (10 atoms, 50 k-points, spin-polarised, light settings) to 17 s (10 atoms, 81 k-points, spin-polarised) on 4 vCPUs (AMD EPYC), summing to 2.1 min.", "r²SCAN+U single point, 7 runs (20 atoms, spin-polarised, light settings): from 7 s (32 k-points) to 15 s (100 k-points) on 16 vCPUs (AMD EPYC), summing to 58 s.", "r²SCAN+U relaxation, 6 runs (spin-polarised): from 7 s (10 atoms, 245 k-points, 2 steps) to 24 s (20 atoms, 144 k-points, 2 steps) on 16 vCPUs, summing to 87 s.", "r²SCAN+U relaxation, 2 runs (10 atoms, spin-polarised): 11 s (49 k-points, 2 steps) and 28 s (4×4×4 k-mesh, 10 steps) on 4 vCPUs (AMD EPYC).", "r²SCAN+U search for the lowest filling of the orbitals (10 atoms, 25 k-points, spin-polarised, light settings): 58 s on 4 vCPUs (AMD EPYC).", "r²SCAN+U single point with band energies, 4 runs (20 atoms, spin-polarised): from 10 s (24 k-points, bands at 16 k-points) to 43 s (144 k-points, bands at 134 k-points) on 16 vCPUs (AMD EPYC), summing to 1.8 min.", "r²SCAN+U+SOC single point with band energies (20 atoms, 24 k-points, bands at 16 k-points): 34 s on 16 vCPUs (AMD EPYC).", "Together these used 92 vCPU-minutes."]}}